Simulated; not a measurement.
{"formula": "C8H16N2O4", "space_group": "P2_1/c", "property": "spin–orbit splittings at the band edges", "method": {"name": "r²SCAN with spin–orbit coupling", "program": "dft", "known_error": "In our tests on 11 semiconductors with no atom heavier than tellurium, r²SCAN's split-off energies were typically 5% under the measured ones (in Carrier and Wei, arXiv:cond-mat/0403409), while its gaps are usually too narrow, and its spin splittings have had only one test against measurement (Sakano et al., arXiv:1205.3005)."}, "notes": ["The bands, and so the gap, were made self-consistent with spin–orbit coupling, with no atom moved.", "The crystal has an inversion, which with time reversal keeps every level twofold, so no band's spins are split.", "Coordinates of k are in the reciprocal axes of the conventional cell.", "The remaining notes are on the crystal's structure and ground state.", "In a crystal of molecules, the gap in r²SCAN+rVV10 was typically 35 to 45% narrower than by G₀W₀ in our tests."], "caution": "The crystal's structure or ground state is in some doubt; see the notes after the results.", "values": {"r²SCAN_gap_without_the_coupling_eV": 5.2, "r²SCAN_gap_with_the_coupling_eV": 5.2, "valence_top_at": "near k = (0.5, 0.25, 0)", "conduction_bottom_at": "near k = (0.42, 0, −0.17)", "valence_spin_splitting_meV": 0, "valence_spin_splitting_coefficient_α_eV_Å": 0, "conduction_spin_splitting_meV": 0, "conduction_spin_splitting_coefficient_α_eV_Å": 0}, "structure": {"cell": {"a": 3.923, "b": 11.014, "c": 10.971, "beta": 95.58}, "sites": [["C", "4e", 0.0796, 0.0626, 0.0053], ["C", "4e", 0.2301, 0.1217, 0.5516], ["C", "4e", 0.2164, 0.0908, 0.1358], ["C", "4e", 0.4465, 0.7348, 0.2289], ["H", "4e", 0.0394, 0.6446, 0.9453], ["H", "4e", 0.1069, 0.6326, 0.526], ["H", "4e", 0.2743, 0.6626, 0.1926], ["H", "4e", 0.2844, 0.0714, 0.9451], ["H", "4e", 0.2694, 0.0777, 0.465], ["H", "4e", 0.3195, 0.0636, 0.6289], ["H", "4e", 0.631, 0.7541, 0.1633], ["H", "4e", 0.3018, 0.683, 0.7433], ["O", "4e", 0.1855, 0.0226, 0.2234], ["O", "4e", 0.4314, 0.2313, 0.5526], ["N", "4e", 0.3798, 0.198, 0.1543]], "relaxed_in": "r²SCAN+rVV10", "starting_structure": "a measured one from the Crystallography Open Database"}, "ground_state": {"method": "r²SCAN+rVV10", "program": "dft", "energy_above_hull_meV_per_atom": 281, "magnetic_order": "none"}, "notes_on_the_results": {"notes": ["Without the coupling, neither edge is a threefold level that lies clear of the other bands, so no split-off energy is given.", "The remaining notes are on the crystal's structure and ground state.", "Its volume ends 10% smaller and its cell's a ends 8% shorter than in the measured structure from which it began. The calculation leaves out thermal and zero-point expansion."]}, "run_times": {"this_property": ["r²SCAN single point, 2 runs (60 atoms): 10 s (20 k-points) and 19 s (90 k-points) on 16 vCPUs (Intel Xeon).", "r²SCAN single point with band energies, 2 runs (60 atoms, 20 k-points): 10 s (bands at 74 k-points) and 26 s (bands at 26 k-points) on 16 vCPUs.", "r²SCAN+SOC single point with band energies (60 atoms, 20 k-points, with a search for the band edges over many further k-points): 29 s on 16 vCPUs (Intel Xeon).", "Together these used 25 vCPU-minutes."]}}